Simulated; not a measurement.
{"formula": "MgO", "space_group": "P4_2/mnm", "property": "Bader charges", "method": {"name": "r²SCAN, with Bader's analysis of the density", "program": "our DFT code", "known_error": "In our tests on over 100 crystals, our DFT code's and VASP's mean charges of an element differed by 0.01 e in the median, and by about 0.3 e at most, in perchlorates, where our DFT code's match a calculation with all the electrons."}, "notes": ["A Bader charge is not an oxidation state: in a salt it's usually smaller, and in an alloy it also counts how the atoms share the space.", "Our own script averages the atoms' charges, and gives any maximum of the density on a bond between two like atoms of a non-metal or metalloid to those atoms.", "The remaining notes are on the crystal's structure and ground state.", "The gap in r²SCAN is typically 20 to 30% too narrow, by our tests."], "structure": {"cell": {"a": 5.499, "c": 3.267}, "sites": [["Mg", "4f", 0.1791, 0.1791, 0], ["O", "4g", 0.1836, 0.8164, 0]], "relaxed_in": "r²SCAN", "starting_structure": "a calculated one from the Alexandria database"}, "values": {"mean_charges_e": {"Mg": 1.73, "O": -1.73}, "mean_basin_volumes_Å3": {"Mg": 5.1, "O": 19.6}}, "ground_state": {"method": "r²SCAN", "program": "our DFT code", "energy_above_hull_meV_per_atom": 140, "magnetic_order": "none"}, "notes_on_the_results": {"notes": ["The remaining notes are on the crystal's structure and ground state.", "The crystal lies 140 meV per atom above another structure of this formula, a measured one (COD 9006768) in space group Fm-3m."]}, "run_times": {"this_property": ["Our DFT code, r²SCAN single point with Bader charges (8 atoms, 384 k-points): 6 s on 4 vCPUs (AMD EPYC)."]}}